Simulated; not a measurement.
{"formula": "KLaMo2O8", "space_group": "P-3m1", "property": "Bader charges", "method": {"name": "r²SCAN, with Bader's analysis of the density", "program": "our DFT code", "known_error": "In our tests on over 100 crystals, our DFT code's and VASP's mean charges of an element differed by 0.01 e in the median, and by about 0.3 e at most, in perchlorates, where our DFT code's match a calculation with all the electrons."}, "notes": ["Sites are numbered by element in the order of the structure's list, and are given only where an element's atoms differ by 0.05 e or more.", "A Bader charge is not an oxidation state: in a salt it's usually smaller, and in an alloy it also counts how the atoms share the space.", "Our own script averages the atoms' charges, and gives any maximum of the density on a bond between two like atoms of a non-metal or metalloid to those atoms.", "The remaining notes are on the crystal's structure and ground state.", "In a wide-gap oxide of Ti, V, Nb, Ta, Mo or W, the gap in r²SCAN is typically 0 to 15% below the measured edge of absorption, by our tests."], "caution": "The crystal's structure or ground state is in some doubt; see the notes after the results.", "values": {"mean_charges_e": {"K": 0.9, "La": 2.3, "Mo": 2.72, "O": -1.08}, "charges_of_unlike_sites_e": {"O1": -0.95, "O2": -1.12}, "mean_basin_volumes_Å3": {"K": 20.6, "La": 19.9, "Mo": 11.4, "O": 20.2}}, "structure": {"cell": {"a": 6.064, "c": 7.572}, "sites": [["K", "1a", 0, 0, 0], ["La", "1b", 0, 0, 0.5], ["Mo", "2d", "1/3", "2/3", 0.2153], ["O", "2d", "1/3", "2/3", 0.9881], ["O", "6i", 0.173, 0.827, 0.2932]], "relaxed_in": "r²SCAN", "starting_structure": "a calculated one from the Open Quantum Materials Database"}, "ground_state": {"method": "r²SCAN", "program": "our DFT code", "energy_above_hull_meV_per_atom": 64, "magnetic_order": "none"}, "notes_on_the_results": {"notes": ["The basins leave out 7% of the cell, where the density is under 0.001 electrons per bohr³.", "The remaining notes are on the crystal's structure and ground state.", "The crystal lies 64 meV per atom above another structure of this formula, one from our own calculations in space group I-4."]}, "run_times": {"this_property": ["Our DFT code, r²SCAN single point with Bader charges (12 atoms, 144 k-points): 21 s on 4 vCPUs (Intel Xeon)."]}}